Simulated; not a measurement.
{"material": "amorphous Ta₉₅Ba₅ oxide", "family": "optical oxide films and glasses", "design": {"base": "Ta", "second": "Ba", "second_percent": 5, "third": null, "third_percent": 0, "fourth": null, "fourth_percent": 0}, "nominal_atomic_percent": {"Ba": 1.46, "O": 70.8, "Ta": 27.74}, "method": "One cell of this glass, which learned potentials quenched from the melt and DFT then relaxed. One cell's values scatter about the glass's. Springs kept the hot anions from pairing. So fast a quench leaves more disorder than a real glass has, and the composition may really crystallise or unmix. VASP then calculated the cells in r²SCAN+rVV10 at one k-point, without spin. A cell counts as relaxed if no force is over 0.15 eV/Å. A learned potential proposes how the ions follow a strain or a field, and directions in which it slides are pinned. That can leave one cell's modulus a fifth too high. The moduli are Voigt's averages, an upper bound. Neighbours are counted within 1.32 times the cation's usual distance to its three nearest anions, and their means are over the cations. The mean bond length averages each kind of bond's median. The formation energy is from the elements' crystals and molecules, whose runs had their own cutoff and k-meshes, with no correction. The electrons' responses are plain r²SCAN's. The spectrum is of independent electrons on a finer mesh, with the empty bands raised by HSE06's shift. Tauc's line is fitted where α is 30,000 to 200,000 per cm, and no gap is given where it ends well below the cells' lowest transitions. The index is at 633 nm, from ε∞ in a finite field, with that spectrum's dispersion.", "check_against_measurements": {"summary": "Against measurements on dense films and bulk glasses of oxides and oxynitrides, this method's mean error, and its root-mean-square error in a change, were: density 1% low and 5% (45 cases); Young's modulus 18% low and 21% (29 cases); index 1% high and 3% (34 cases); dielectric constant κ 3% low and 37% (76 cases); Tauc gap 13% low and 23% (31 cases, and 1 with no value). Over amorphous materials of all sorts, they were 1% high and 2% for 50 bond lengths, and 1% high and 13% for 53 coordination numbers. No formation energy or thermal conductivity was compared.", "properties": {"density": {"bar": "met", "least_change_taken_as_resolved": "12%"}, "Young's modulus": {"bar": "missed, with an error in a change of 21% (23% among films), against a bar of 11% and 64% for predicting no change", "least_change_taken_as_resolved": "26%"}, "refractive index": {"bar": "missed, with an error in a change of 4.1% among films, against a bar of 3.5% and 19% for predicting no change", "least_change_taken_as_resolved": "7%"}, "dielectric constant κ": {"bar": "missed, with an error in a change of 37% (45% among films), against a bar of 15% and 90% for predicting no change", "least_change_taken_as_resolved": "57%"}, "Tauc gap": {"bar": "missed, with an error in a change of 23%, against a bar of 9% and 39% for predicting no change", "least_change_taken_as_resolved": "26%"}, "mean bond length": {"bar": "missed, with an error in a change of 2.7% among films, against a bar of 2% and 22% for predicting no change", "least_change_taken_as_resolved": "4%"}, "mean coordination number": {"bar": "missed, with an error in a change of 13% (15% among films), against a bar of 10% and 69% for predicting no change", "least_change_taken_as_resolved": "17%"}}}, "atoms_in_the_cell": {"Ba": 1, "O": 71, "Ta": 28}, "density_g_per_cm3": 7.801, "youngs_modulus_gpa": 113.374, "mean_coordination": 5.966, "mean_bond_length_angstrom": 2.035, "formation_energy_ev_per_atom": -3.06, "bulk_modulus_gpa": 81.969, "shear_modulus_gpa": 44.654, "failures": [], "structure_from_the_learned_potential": {"cubic_cell_side_angstrom": 11.162, "positions_angstrom": {"Ba": [[8.033, 2.677, 8.305]], "O": [[2.119, 2.937, 2.615], [8.768, 0.834, 1.954], [10.592, 5.948, 1.102], [9.961, 3.464, 10.519], [5.302, 3.787, 6.163], [0.637, 7.223, 7.972], [7.461, 9.506, 6.227], [7.445, 9.839, 2.514], [3.001, 1.875, 7.641], [1.99, 10.408, 8.381], [3.008, 5.63, 5.635], [4.149, 2.708, 0.805], [7.227, 4.072, 4.321], [5.764, 6.115, 4.903], [9.117, 0.252, 7.097], [5.928, 1.381, 6.632], [3.581, 0.555, 10.627], [4.709, 2.747, 3.841], [11.118, 5.729, 6.039], [6.538, 0.768, 4.19], [3.61, 6.154, 10.614], [4.382, 9.017, 11.054], [4.528, 7.679, 6.564], [0.09, 10.583, 2.701], [6.134, 4.423, 10.197], [0.402, 0.001, 6.087], [5.862, 6.454, 0.431], [5.899, 7.783, 9.282], [3.005, 9.003, 3.787], [1.576, 3.171, 5.69], [1.349, 10.365, 11.017], [5.382, 9.492, 4.52], [9.093, 10.805, 4.368], [0.957, 5.447, 3.424], [6.176, 5.631, 7.831], [5.771, 4.181, 1.986], [9.35, 8.182, 2.205], [7.353, 8.661, 0.248], [9.97, 10.174, 0.395], [3.751, 5.692, 8.26], [0.864, 5.808, 10.314], [7.494, 6.02, 2.32], [11.114, 1.615, 0.952], [8.348, 5.777, 10.864], [9.836, 5.42, 8.584], [10.557, 10.076, 8.762], [9.511, 5.849, 3.871], [10.595, 2.442, 6.875], [7.121, 2.488, 0.158], [8.805, 7.88, 8.411], [1.43, 4.369, 8.181], [2.543, 8.113, 9.429], [7.47, 7.888, 3.973], [0.66, 1.542, 9.166], [2.368, 0.153, 2.457], [5.477, 1.828, 9.107], [8.277, 2.187, 5.543], [3.558, 5.554, 2.207], [6.103, 11.104, 0.168], [7.396, 10.275, 8.983], [3.873, 10.744, 6.308], [1.968, 8.745, 6.107], [8.669, 3.787, 1.589], [4.679, 10.354, 8.835], [8.438, 6.231, 6.159], [9.266, 1.073, 10.198], [5.241, 7.98, 2.29], [2.416, 8.151, 1.256], [10.222, 8.72, 6.548], [0.563, 8.188, 3.279], [10.96, 1.765, 3.975]], "Ta": [[4.506, 0.771, 7.663], [7.092, 4.638, 0.775], [7.637, 5.972, 4.442], [10.113, 5.267, 10.488], [7.106, 7.858, 1.98], [10.957, 0.126, 10.144], [2.925, 9.925, 9.997], [3.846, 9.037, 5.551], [4.008, 7.051, 1.132], [7.118, 10.159, 4.406], [9.46, 10.154, 2.148], [5.185, 1.482, 10.905], [5.328, 6.006, 9.526], [8.604, 9.669, 7.678], [6.302, 2.553, 5.002], [3.955, 3.647, 2.392], [1.787, 9.425, 2.514], [10.705, 6.663, 2.768], [0.716, 9.674, 7.089], [4.839, 5.628, 6.448], [8.988, 2.147, 0.677], [1.356, 4.94, 5.182], [9.842, 1.148, 5.524], [1.195, 2.654, 7.625], [6.156, 9.442, 10.201], [0.95, 1.434, 2.53], [1.987, 6.368, 8.985], [9.9, 6.794, 7.27]]}}, "structure_relaxed_by_dft": {"cubic_cell_side_angstrom": 11.051, "positions_angstrom": {"Ba": [[7.796, 3.528, 8.206]], "O": [[1.997, 3.209, 3.344], [8.83, 0.571, 1.672], [10.357, 5.509, 1.252], [9.986, 3.442, 10.326], [5.515, 3.745, 6.188], [0.684, 7.317, 7.856], [7.261, 9.131, 6.065], [7.334, 9.643, 2.304], [2.947, 2.043, 7.492], [1.583, 10.223, 8.56], [3.083, 5.032, 5.58], [3.907, 2.413, 0.883], [7.264, 3.938, 4.144], [5.81, 5.989, 4.899], [8.937, 0.05, 6.559], [5.687, 1.172, 6.367], [3.683, 0.876, 9.78], [4.773, 2.456, 3.873], [0.184, 5.574, 5.95], [7.022, 0.742, 4.166], [3.446, 6.084, 10.593], [4.361, 9.202, 0.037], [4.306, 7.532, 6.187], [0.128, 10.854, 2.635], [5.631, 4.147, 10.289], [0.417, 0.135, 6.194], [5.778, 6.322, 0.497], [5.648, 7.74, 9.291], [2.775, 9.255, 3.611], [1.011, 3.009, 5.971], [1.743, 10.368, 0.149], [5.271, 9.654, 4.372], [9.147, 9.934, 4.022], [1.063, 5.769, 3.445], [6.116, 5.587, 7.897], [5.656, 3.928, 1.984], [9.078, 7.866, 1.823], [7.257, 8.546, 0.126], [10.332, 9.861, 0.333], [3.695, 5.756, 8.185], [0.657, 6.264, 10.34], [7.457, 5.818, 2.27], [11.023, 2.162, 1.267], [8.113, 5.491, 10.555], [9.9, 5.4, 8.469], [10.235, 9.871, 8.513], [9.531, 6.227, 3.948], [10.315, 2.404, 7.604], [7.214, 2.498, 10.986], [8.649, 7.648, 8.115], [1.503, 4.405, 8.605], [2.711, 8.13, 9.295], [7.317, 7.739, 3.818], [0.937, 1.513, 9.439], [2.37, 0.577, 2.497], [5.653, 1.968, 8.718], [8.259, 2.422, 5.881], [3.505, 5.273, 2.315], [5.985, 0.2, 10.97], [7.376, 10.157, 8.802], [3.586, 10.609, 6.376], [1.846, 8.66, 5.87], [8.533, 3.581, 1.628], [4.689, 10.112, 8.614], [8.41, 5.768, 6.118], [9.491, 0.935, 10.087], [5.094, 7.804, 2.353], [2.367, 7.968, 1.396], [10.111, 8.525, 6.3], [0.205, 8.564, 2.636], [10.539, 1.903, 4.151]], "Ta": [[4.375, 0.819, 7.652], [7.005, 4.44, 0.816], [7.617, 5.792, 4.34], [10.007, 5.248, 10.421], [6.978, 7.675, 1.845], [11.009, 10.876, 9.938], [3.101, 9.919, 9.87], [3.731, 9.075, 5.312], [3.842, 6.829, 1.328], [7.165, 9.895, 4.267], [9.455, 9.79, 2.156], [5.258, 1.852, 10.55], [5.173, 5.95, 9.553], [8.464, 9.429, 7.453], [6.423, 2.396, 5.01], [3.908, 3.343, 2.492], [1.747, 9.751, 2.162], [10.673, 6.702, 2.626], [0.646, 9.495, 6.961], [4.825, 5.541, 6.426], [9.11, 2.049, 0.604], [1.423, 4.583, 4.957], [9.95, 1.511, 5.981], [1.204, 2.698, 7.997], [6.122, 9.468, 10.052], [0.802, 1.652, 2.818], [1.93, 6.439, 8.998], [9.902, 6.609, 7.016]]}}, "run_times": ["melt and quench on the learned potential PET-MAD-S 1.6 (with VASP's single points, to correct its pressure), 6 runs (100 to 102 atoms): 6,883 to 10,489 s each on 4 vCPUs (AMD EPYC).", "r²SCAN+rVV10 relaxation in VASP, 6 runs (100 to 102 atoms): 596 to 3,387 s each on 16 vCPUs (AMD EPYC, Intel Xeon).", "r²SCAN response to a field in VASP, 4 runs (100 to 102 atoms): 1,841 to 3,462 s each on 16 vCPUs (AMD EPYC, Intel Xeon).", "r²SCAN response to a field in VASP (again, by damped steps, as the Born charges had missed their sum rule), 2 runs (100 atoms): 2,105 to 2,565 s each on 16 vCPUs (Intel Xeon).", "r²SCAN+rVV10 force constants in VASP, 4 runs (100 to 102 atoms): 542 to 910 s each on 16 vCPUs (AMD EPYC, Intel Xeon).", "r²SCAN+rVV10 elastic constants in VASP, 6 runs (100 to 102 atoms): 1,040 to 1,909 s each on 16 vCPUs (AMD EPYC, Intel Xeon).", "HSE06 levels in VASP, 4 runs (100 to 102 atoms): 257 to 467 s each on 16 vCPUs (AMD EPYC, Intel Xeon).", "r²SCAN optical spectrum in VASP, 4 runs (100 to 102 atoms): 579 to 1,346 s each on 16 vCPUs (AMD EPYC, Intel Xeon)."]}